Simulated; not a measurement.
{"formula": "Sr2CuO2Cl2", "space_group": "I4/mmm", "property": "relaxed structure and ground state", "method": {"name": "BLYP", "program": "dft", "in_general": "The crystal is relaxed with density functional theory in a plane-wave PAW code, using BLYP, a GGA functional, with spin. DFT starts from a learned potential's guess (PET-MAD or PET-OMat) where that lies near the starting structure, and from the starting structure too where the guess goes far. A few collinear magnetic orders are tried wherever a moment survives, and the relaxation keeps the starting symmetry unless such an order lowers it. All this is at 0 K, for perfectly ordered crystals, without zero-point energy, spin–orbit coupling, a Hubbard U or long-range dispersion forces."}, "values": {"volume_Å3_per_atom": 20.0, "density_g_per_cm3": 4.05, "formation_energy_eV_per_atom": -2.176, "band_gap_eV": 0.0, "magnetic_order": "none"}, "structure": {"cell": {"a": 4.013, "c": 17.394}, "sites": [["Sr", "4e", 0, 0, 0.4002], ["Cu", "2a", 0, 0, 0], ["O", "4c", 0, 0.5, 0], ["Cl", "4e", 0, 0, 0.1736]], "relaxed_in": "BLYP", "starting_structure": "a measured one from the Crystallography Open Database", "before_relaxation": {"space_group": "I4/mmm", "cell": {"a": 3.975, "c": 15.618}, "sites": [["Sr", "4e", 0, 0, 0.3922], ["Cu", "2a", 0, 0, 0], ["O", "4c", 0, 0.5, 0], ["Cl", "4e", 0, 0, 0.1832]]}}, "measured": ["Measured at an unlisted temperature: a = 3.975 Å and c = 15.618 Å (Grande and Müller-Buschbaum, Zeitschrift für anorganische und allgemeine Chemie, 1975; COD 2002194). The relaxed volume is 13.5% larger. In the measured cell, the relaxed fractional coordinates put every atom within 0.15 Å of its measured place."], "notes_on_the_results": {"notes": ["Relaxed Sr₂CuO₂Cl₂: space group I4/mmm, 7 atoms in the primitive cell, 20.00 Å³ per atom, 4.05 g/cm³", "Neighbours: Sr has 4 O at 2.65 Å and 4 Cl at 3.11 Å. Cu has 4 O at 2.01 Å and 2 Cl at 3.02 Å [CuO₄Cl₂ octahedron, uneven bonds]. O has 2 Cu at 2.01 Å (180° apart) and 4 Sr at 2.65 Å. Cl has 1 Cu at 3.02 Å and 4 Sr at 3.11 Å. The shortest Sr–Cu distance is 3.33 Å and Sr–Sr 3.47 Å.", "The strongest bonds, judged by their lengths, form layers, and the shortest contact between those is Cl–Cl at 3.89 Å.", "Formation energy: −2.176 eV per atom, from fcc Sr (space group Fm-3m), fcc Cu (space group Fm-3m), O₂ molecules and Cl₂ molecules.", "Magnetism: no moments. Weak ones appear on a coarse mesh of k-points, but not on the finest.", "Band gap (BLYP): none, so it is a metal. The density of states at the Fermi level, averaged over about 0.1 eV, is 0.12 per eV per atom."]}, "run_times": {"this_calculation": ["BLYP single point, 10 runs: from 5 s (7 atoms, 64 k-points, spin-polarised) to 14 s (14 atoms, 100 k-points, spin-polarised, light settings) on 4 vCPUs (Intel Xeon), summing to 81 s.", "BLYP relaxation, 3 runs (7 atoms, spin-polarised): from 18 s (243 k-points, 7 steps) to 58 s (400 k-points, 18 steps) on 4 vCPUs (Intel Xeon), summing to 1.9 min.", "BLYP relaxation, 4 runs (spin-polarised): from 9 s (7 atoms, 576 k-points, 4 steps) to 23 s (14 atoms, 288 k-points, 2 steps) on 16 vCPUs, summing to 66 s.", "BLYP single point with band energies (7 atoms, 400 k-points, bands at 157 k-points): 11 s on 4 vCPUs (Intel Xeon).", "Together these used 31 vCPU-minutes."]}}